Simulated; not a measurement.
{"formula": "MgB12C2", "space_group": "Imma", "property": "Raman spectrum", "method": {"name": "harmonic modes at Γ, from force constants, Born charges and Raman tensors by perturbation theory in r²SCAN, with Placzek's formula for a powder's areas at 532 nm and 300 K, off resonance", "program": "The DFT code, with our own scripts for the modes, their symmetries and their areas", "known_error": "In our tests on 40 insulators, half of 110 measured Raman lines were met within 1.4%, and nine in ten within 7%; the line of largest area was the one that is measured strongest in 8 of 10 crystals (whose spectra we took from memory), and no efficiency was set against a measured one."}, "notes": ["Strongest means of largest area. Widths aren't calculated, and a narrow line may stand taller.", "Only a few kinds of bond are examined in naming a mode's motion, so it may also stretch others.", "The remaining notes are on the crystal's structure and ground state.", "The gap in r²SCAN is typically 20 to 30% too narrow, by our tests."], "caution": "Some of these results are doubtful; see the notes after them.", "values": {"lines_allowed_by_symmetry": 45, "strongest_line_cm-1": 1024, "strongest_line_percent_of_area": 38, "strongest_line_efficiency_1e-9_per_cm_per_sr": 1000, "total_efficiency_1e-9_per_cm_per_sr": 2600, "lines": [{"frequency_cm-1": 200, "symmetry": "B2g", "area_percent_of_strongest": "<1", "kinetic_energy_and_motion": "Mg 98%"}, {"frequency_cm-1": 206, "symmetry": "B3g", "area_percent_of_strongest": "<1", "kinetic_energy_and_motion": "Mg 99%"}, {"frequency_cm-1": 249, "symmetry": "Ag", "area_percent_of_strongest": 5, "kinetic_energy_and_motion": "Mg 93%"}, {"frequency_cm-1": 386, "symmetry": "Ag", "area_percent_of_strongest": 14, "kinetic_energy_and_motion": "B 93%"}, {"frequency_cm-1": 397, "symmetry": "B2g", "area_percent_of_strongest": 7, "kinetic_energy_and_motion": "B 98%"}, {"frequency_cm-1": 397, "symmetry": "B1g", "area_percent_of_strongest": "<1", "kinetic_energy_and_motion": "B 98%"}, {"frequency_cm-1": 450, "symmetry": "B1g", "area_percent_of_strongest": "<1", "kinetic_energy_and_motion": "B 88%"}, {"frequency_cm-1": 452, "symmetry": "B3g", "area_percent_of_strongest": "<1", "kinetic_energy_and_motion": "B 70%, C 30%"}, {"frequency_cm-1": 519, "symmetry": "B3g", "area_percent_of_strongest": "<1", "kinetic_energy_and_motion": "C 50%, B 50%"}, {"frequency_cm-1": 524, "symmetry": "B2g", "area_percent_of_strongest": 5, "kinetic_energy_and_motion": "B 74%, C 26%"}, {"frequency_cm-1": 524, "symmetry": "Ag", "area_percent_of_strongest": 6, "kinetic_energy_and_motion": "C 54%, B 46%"}, {"frequency_cm-1": 548, "symmetry": "B2g", "area_percent_of_strongest": 4, "kinetic_energy_and_motion": "B 69%, C 31%"}, {"frequency_cm-1": 566, "symmetry": "B3g", "area_percent_of_strongest": "<1", "kinetic_energy_and_motion": "B 99%"}, {"frequency_cm-1": 591, "symmetry": "B1g", "area_percent_of_strongest": "<1", "kinetic_energy_and_motion": "B 97%"}, {"frequency_cm-1": 630, "symmetry": "B3g", "area_percent_of_strongest": 1, "kinetic_energy_and_motion": "B 94%"}, {"frequency_cm-1": 647, "symmetry": "B1g", "area_percent_of_strongest": 2, "kinetic_energy_and_motion": "B 92%"}, {"frequency_cm-1": 657, "symmetry": "Ag", "area_percent_of_strongest": 9, "kinetic_energy_and_motion": "B 51%, C 48%"}, {"frequency_cm-1": 703, "symmetry": "B3g", "area_percent_of_strongest": "<1", "kinetic_energy_and_motion": "B 89%"}, {"frequency_cm-1": 728, "symmetry": "B2g", "area_percent_of_strongest": 8, "kinetic_energy_and_motion": "B 99%"}, {"frequency_cm-1": 729, "symmetry": "Ag", "area_percent_of_strongest": 6, "kinetic_energy_and_motion": "B 92%"}, {"frequency_cm-1": 733, "symmetry": "B3g", "area_percent_of_strongest": "<1", "kinetic_energy_and_motion": "B 89%; stretches B–B"}, {"frequency_cm-1": 759, "symmetry": "Ag", "area_percent_of_strongest": 3, "kinetic_energy_and_motion": "B 92%"}, {"frequency_cm-1": 772, "symmetry": "B1g", "area_percent_of_strongest": "<1", "kinetic_energy_and_motion": "B 100%"}, {"frequency_cm-1": 775, "symmetry": "Ag", "area_percent_of_strongest": 11, "kinetic_energy_and_motion": "B 76%, C 24%"}, {"frequency_cm-1": 782, "symmetry": "B2g", "area_percent_of_strongest": 3, "kinetic_energy_and_motion": "B 100%"}, {"frequency_cm-1": 787, "symmetry": "B2g", "area_percent_of_strongest": "<1", "kinetic_energy_and_motion": "B 85%, C 15%"}, {"frequency_cm-1": 794, "symmetry": "B3g", "area_percent_of_strongest": "<1", "kinetic_energy_and_motion": "B 81%, C 19%"}, {"frequency_cm-1": 801, "symmetry": "Ag", "area_percent_of_strongest": 8, "kinetic_energy_and_motion": "B 90%; stretches B–B"}, {"frequency_cm-1": 806, "symmetry": "B1g", "area_percent_of_strongest": "<1", "kinetic_energy_and_motion": "B 96%"}, {"frequency_cm-1": 818, "symmetry": "Ag", "area_percent_of_strongest": 15, "kinetic_energy_and_motion": "B 91%; stretches B–B"}, {"frequency_cm-1": 825, "symmetry": "B3g", "area_percent_of_strongest": "<1", "kinetic_energy_and_motion": "B 94%"}, {"frequency_cm-1": 857, "symmetry": "B2g", "area_percent_of_strongest": 4, "kinetic_energy_and_motion": "B 97%; stretches B–B"}, {"frequency_cm-1": 872, "symmetry": "B1g", "area_percent_of_strongest": "<1", "kinetic_energy_and_motion": "B 78%, C 22%; stretches B–B"}, {"frequency_cm-1": 892, "symmetry": "B3g", "area_percent_of_strongest": "<1", "kinetic_energy_and_motion": "B 91%; stretches B–B"}, {"frequency_cm-1": 913, "symmetry": "B1g", "area_percent_of_strongest": 1, "kinetic_energy_and_motion": "B 88%; stretches B–B"}, {"frequency_cm-1": 929, "symmetry": "B3g", "area_percent_of_strongest": "<1", "kinetic_energy_and_motion": "B 89%; stretches B–B"}, {"frequency_cm-1": 948, "symmetry": "Ag", "area_percent_of_strongest": 4, "kinetic_energy_and_motion": "B 80%, C 20%"}, {"frequency_cm-1": 976, "symmetry": "B3g", "area_percent_of_strongest": "<1", "kinetic_energy_and_motion": "B 82%, C 18%; stretches B–B and B–C"}, {"frequency_cm-1": 992, "symmetry": "B2g", "area_percent_of_strongest": "<1", "kinetic_energy_and_motion": "B 77%, C 23%; stretches B–B and B–C"}, {"frequency_cm-1": 1016, "symmetry": "B3g", "area_percent_of_strongest": "<1", "kinetic_energy_and_motion": "B 71%, C 29%"}, {"frequency_cm-1": 1024, "symmetry": "Ag", "area_percent_of_strongest": 100, "kinetic_energy_and_motion": "B 85%, C 15%; stretches B–B"}, {"frequency_cm-1": 1032, "symmetry": "B1g", "area_percent_of_strongest": 4, "kinetic_energy_and_motion": "B 63%, C 37%; stretches B–C and B–B"}, {"frequency_cm-1": 1057, "symmetry": "Ag", "area_percent_of_strongest": 22, "kinetic_energy_and_motion": "B 98%; stretches B–B"}, {"frequency_cm-1": 1059, "symmetry": "B2g", "area_percent_of_strongest": 11, "kinetic_energy_and_motion": "B 100%; stretches B–B"}, {"frequency_cm-1": 1238, "symmetry": "Ag", "area_percent_of_strongest": 2, "kinetic_energy_and_motion": "B 100%; stretches B–B"}], "optical_modes_by_where_symmetry_allows_them": {"Raman": "13Ag + 9B1g + 10B2g + 13B3g", "infrared": "12B1u + 12B2u + 9B3u", "neither Raman nor infrared": "9Au"}, "mean_electronic_permittivity": 7.39}, "structure": {"cell": {"a": 5.603, "b": 9.802, "c": 7.916}, "sites": [["Mg", "4e", 0, 0.25, 0.1379], ["B", "8h", 0, 0.0936, 0.6814], ["B", "8h", 0, 0.1671, 0.4794], ["B", "16j", 0.1615, 0.0641, 0.3396], ["B", "16j", 0.2396, 0.085, 0.948], ["C", "8h", 0, 0.1619, 0.871]], "relaxed_in": "r²SCAN", "starting_structure": "a calculated one from the Materials Project"}, "ground_state": {"method": "r²SCAN", "program": "dft", "energy_above_hull_meV_per_atom": 0, "magnetic_order": "none"}, "notes_on_the_results": {"notes": ["In the vibration at 1024 cm⁻¹, with the largest move of an atom taken as 0.1 Å, the first-order changes of length include −0.09 to +0.09 Å for B–B (1.63 to 1.86 Å long, and changing most at 1.78), −0.15 to −0.06 Å for B–C (1.64 to 1.66 Å long), +0.09 Å for C–C (1.73 Å long) and +0.05 Å for Mg–C (2.28 Å long).", "For the three strongest lines, the sites with at least 15% of the kinetic energy are: B1 (40%), B4 (25%), B3 (18%) and C (15%) in the Ag line at 1024 cm⁻¹; B3 (71%) in the Ag line at 1057 cm⁻¹; B4 (51%), B2 (17%) and B1 (15%) in the Ag line at 818 cm⁻¹. An element's sites are numbered in the structure's order.", "With a least direct gap of only 2.60 eV in r²SCAN, the Raman strengths are rough, and in our test a gap of 1.2 eV gave ZnO the wrong strongest line. They grow fast as a gap narrows, so any error in the gap shows in them, and a laser of 2.33 eV that is near the real gap, or above it, gives other strengths, by resonance.", "A separate calculation of its harmonic spectrum, by frozen waves, found no imaginary mode at its own wavevectors."]}, "run_times": {"this_property": ["r²SCAN DFPT Γ-point phonons, permittivity and Born charges with their ground state (30 atoms, 75 k-points, further k-points of its own for the field's response): 52 s on 16 vCPUs (AMD EPYC).", "r²SCAN DFPT Raman tensors and χ⁽²⁾ with their ground state (30 atoms, 4×4×4 k-mesh, 5×5×5 k-mesh for the density and further k-points of its own for the field's response): 1.7 min on 16 vCPUs (AMD EPYC).", "Together these used 41 vCPU-minutes."]}}